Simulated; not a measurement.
{"formula": "FeCo2Pt", "space_group": "I4/mmm", "property": "magnetocrystalline anisotropy and orbital moments", "method": {"name": "r²SCAN with spin–orbit coupling, in the projected form, by second variation, summed by tetrahedra", "program": "dft", "known_error": "On 20 ferromagnetic metals in our tests, given their measured structures and orders, it had the measured easy direction for 16 and the anisotropy constant within a factor of two for 10, but another order can reverse its sign. r²SCAN has no unique form for spins that can tilt. On 60 random magnets with small cells, in the DFT code but with smearing, older PAW data and coarser k-meshes, the spin–orbit part in its multicollinear form, which we trust less, differed from the projected form's by a median of 21%, and had the other sign for 6. In the projected form, second variation came within 10% of self-consistent runs for 56 of the 58 of those that had both."}, "notes": ["The anisotropy field is 2K/M, the magnetic hardness is √(K/μ₀M²), and the bound on the energy product is for a coercivity as large as that field.", "With so heavy an element, second variation can be a third off a self-consistent result.", "The anisotropy is for 0 K, and includes the dipolar energy. We haven't tested the orbital moments against measurements.", "The remaining notes are on the crystal's structure and ground state.", "r²SCAN puts the magnetic metals Cr, Fe and Co too low in energy beside many of their compounds, so one that has been made can seem unstable, most of all where that element is among its competing phases.", "r²SCAN can give a metal moments that are too large, or that the real one lacks, and can choose the wrong order."], "values": {"anisotropy_constant_MJ_per_m3": 1.09, "anisotropy_energy_meV_per_magnetic_atom": 0.11, "easy_axis": "c", "direction_is_clear_of_the_k_point_error": true, "anisotropy_field_T": 1.6, "magnetic_hardness_parameter": 0.69, "bound_on_the_energy_product_kJ_per_m3": 580, "spin_magnetisation_T": 1.71, "orbital_moments_μB": {"spins along c": {"Fe": 0.061, "Co": 0.082, "Pt": 0.107}, "spins along [110]": {"Fe": 0.061, "Co": 0.069, "Pt": 0.112}}}, "structure": {"cell": {"a": 3.668, "c": 7.387}, "sites": [["Fe", "2a", 0, 0, 0], ["Co", "4d", 0, 0.5, 0.25], ["Pt", "2b", 0, 0, 0.5]], "relaxed_in": "r²SCAN", "starting_structure": "a calculated one from the Alexandria database"}, "ground_state": {"method": "r²SCAN", "program": "dft", "energy_above_hull_meV_per_atom": 99, "magnetic_order": "ferromagnetic"}, "notes_on_the_results": {"notes": ["Spin–orbit coupling is added to the collinear state by second variation. In r²SCAN the spin moments within atomic spheres are Fe 3.09, Co 2.06, Pt 0.43 μB. The magnetic atoms are taken to be those of Fe and Co.", "The easy axis is c. Spins at right angles to it, along [110], cost 0.113 meV per magnetic atom more, so K = 1.09 MJ/m³, to within about 0.10 from the k-points and how they are summed.", "In meV per magnetic atom, the energy along [110] less that along c is made of +0.102 from spin–orbit coupling in second variation with smearing, +0.005 from removing the smearing and +0.006 from the dipolar fields between the atoms (without a sample's shape). Half the change in each element's spin–orbit energy is Fe +0.131, Co −0.109, Pt +0.042. That splits what two elements cause together equally between them, and would add up to the first part if second order were exact. Here the shares add up to +0.064, which is far from it, so they are at best a rough guide to which element causes the anisotropy.", "Orbital moments are means over a site's atoms, projected on orthogonalised (Löwdin) atomic orbitals, in second variation, and positive where parallel to the atom's spin.", "The dipolar part is summed over the spin density of the run without spin–orbit coupling. It leaves out each atom's field on itself, taking an atom to be all the points that lie nearest to it.", "In its projected form, r²SCAN sees the spin density only along the direction that is being tested, so a tilt of the spins away from that direction has no exchange field.", "The finest k-mesh has 23,328 points. The directions' energies are summed on it by tetrahedra, which have no smearing but converge more slowly with the k-mesh. The density, the spin and orbital moments and the elements' shares have a Gaussian smearing of 0.1 eV. The PAW data and the cutoff, of 627 eV, are the defaults of the DFT code."]}, "run_times": {"this_property": ["r²SCAN single point (4 atoms, 864 k-points, spin-polarised): 25 s on 4 vCPUs (Intel Xeon).", "NumPy and SciPy, dipolar sum over the spin density: 2 s on 4 vCPUs (Intel Xeon).", "r²SCAN single point with force-theorem magnetic anisotropy, continued from the converged state, 2 runs (4 atoms, 864 k-points, spin-polarised): 2.5 min (6,912-point k-mesh for the non-self-consistent bands) and 5.3 min (23,328-point k-mesh for the non-self-consistent bands) on 4 vCPUs (Intel Xeon).", "Together these used 33 vCPU-minutes."]}}